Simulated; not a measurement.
{"formula": "FeScF6", "space_group": "R-3", "property": "band gap and magnetic moments under pressure", "method": {"name": "r²SCAN+U (U = 2.5 eV on Fe), from cells of slightly less and more volume with the shape and atoms relaxed, at 0 K", "program": "dft", "known_error": "In our tests of r²SCAN on nine mostly stiff crystals without moments, the gap's dE/d ln V was on average 1.0 eV from the measured one and its dE/dP 7 meV per GPa, though a soft crystal's error per GPa can be many times that, and those tests say nothing of a magnet's slopes."}, "notes": ["The remaining notes are on the crystal's structure and ground state.", "In our tests on five chlorides and bromides, the gap in r²SCAN with a U was up to 1.5 eV too narrow. We have tested no fluoride, whose gap may be several eV too narrow.", "r²SCAN+U can choose the wrong magnetic order, or give one to a crystal that really has none."], "caution": "Some of these results are doubtful; see the notes after them.", "values": {"gap_slope_with_pressure_meV_per_GPa": -90.7, "gap_slope_with_log_volume_eV": 1.07, "least_direct_gap_slope_with_log_volume_eV": 1.07, "log_moment_slope_with_log_volume": 0.0, "hydrostatic_bulk_modulus_GPa": 11.8}, "structure": {"cell": {"a": 5.321, "c": 13.724}, "sites": [["Fe", "3a", 0, 0, 0], ["Sc", "3b", 0, 0, 0.5], ["F", "18f", 0.0076, 0.4121, 0.7483]], "relaxed_in": "r²SCAN+U (U = 2.5 eV on Fe)", "starting_structure": "a calculated one, made by putting other elements into a structure from the Materials Project or the Crystallography Open Database and relaxing it with the learned potential PET-OMat"}, "ground_state": {"method": "r²SCAN+U", "program": "dft", "energy_above_hull_meV_per_atom": 8, "band_gap_eV": 4.24, "magnetic_order": "antiferromagnetic"}, "notes_on_the_results": {"notes": ["With 2% less and more volume (steps of 0.02 in ln V), and the shape and atoms relaxed, in the same magnetic order, the pressure changes by +0.25 and −0.22 GPa, which is a bulk modulus of 11.8 GPa. Each 1% of volume changes a by 0.53% and c by −0.06%.", "The r²SCAN+U gap changes by −20 meV when squeezed and by +23 meV when stretched, so dE/d ln V is 1.07 eV and dE/dP is −90.7 meV per GPa.", "The gap stays direct, so the least direct gap has nearly the same slope.", "The integral of the spin density's size, which is 0.63 μB per atom, changes by 0.00% when squeezed and by −0.01% when stretched, so d ln m/d ln V is 0.00.", "Its elastic constants give a hydrostatic bulk modulus of 11.1 GPa instead, so the modulus and any slopes are rough."]}, "run_times": {"this_property": ["r²SCAN+U relaxation in a fixed cell, 5 runs (16 atoms, 196 k-points, spin-polarised): from 12 s (1 step) to 27 s (4 steps) on 16 vCPUs (AMD EPYC), summing to 94 s.", "r²SCAN+U single point with band energies, 3 runs (16 atoms, 196 k-points, spin-polarised): from 11 s (bands at 28 k-points) to 14 s (bands at 27 k-points) on 16 vCPUs (AMD EPYC), summing to 39 s.", "Together these used 35 vCPU-minutes."]}}